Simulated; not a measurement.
{"formula": "Sr2MnHfS5", "space_group": "Cmc2_1", "property": "band gap and magnetic moments under pressure", "method": {"name": "r²SCAN, from cells of slightly less and more volume with the shape and atoms relaxed, at 0 K", "program": "dft", "known_error": "In our tests of r²SCAN on nine mostly stiff crystals without moments, the gap's dE/d ln V was on average 1.0 eV from the measured one and its dE/dP 7 meV per GPa, though a soft crystal's error per GPa can be many times that, and those tests say nothing of a magnet's slopes."}, "notes": ["The slopes leave out spin–orbit coupling, which can change them.", "The remaining notes are on the crystal's structure and ground state.", "r²SCAN can choose the wrong magnetic order, or give one to a crystal that really has none."], "caution": "Some of these results are doubtful; see the notes after them.", "structure": {"cell": {"a": 3.903, "b": 17.074, "c": 12.56}, "sites": [["Sr", "4a", 0, 0.1006, 0], ["Sr", "4a", 0, 0.1276, 0.3618], ["Mn", "4a", 0, 0.4412, 0.2281], ["Hf", "4a", 0, 0.2136, 0.6496], ["S", "4a", 0, 0.0641, 0.6208], ["S", "4a", 0, 0.2787, 0.0122], ["S", "4a", 0, 0.302, 0.286], ["S", "4a", 0, 0.3579, 0.6728], ["S", "4a", 0, 0.5009, 0.3945]], "relaxed_in": "r²SCAN", "starting_structure": "a calculated one from the Alexandria database"}, "values": {"gap_slope_with_pressure_meV_per_GPa": null, "gap_slope_with_log_volume_eV": null, "least_direct_gap_slope_with_log_volume_eV": 4.6, "log_moment_slope_with_log_volume": 0.12, "hydrostatic_bulk_modulus_GPa": 41.7}, "ground_state": {"method": "r²SCAN", "program": "dft", "energy_above_hull_meV_per_atom": 24, "band_gap_eV": 1.24, "band_gap_with_spin_orbit_eV": 1.23, "magnetic_order": "antiferromagnetic"}, "notes_on_the_results": {"notes": ["With 2% less and more volume (steps of 0.02 in ln V), and the shape and atoms relaxed, in the same magnetic order, the pressure changes by +0.89 and −0.78 GPa, which is a bulk modulus of 41.7 GPa. Each 1% of volume changes a by 0.18%, b by 0.21% and c by 0.61%.", "The r²SCAN gap changes by −103 meV when squeezed and by +87 meV when stretched. Those make no single slope, as the top of the valence bands moves to another k-point when squeezed. The squeezed side alone gives a dE/d ln V of 5.16 eV and the stretched side 4.34, and neither counts as a result.", "The least direct gap changes by −97 meV when squeezed and by +87 meV when stretched, so its dE/d ln V is 4.60 eV and its dE/dP is −110.4 meV per GPa.", "The integral of the spin density's size, which is 0.54 μB per atom, changes by −0.25% when squeezed and by +0.23% when stretched, so d ln m/d ln V is 0.12.", "The remaining notes are on the crystal's structure and ground state.", "Without a U, the gap in r²SCAN of a compound with moments on an open d shell can be several times too narrow."]}, "run_times": {"this_property": ["r²SCAN relaxation in a fixed cell, 9 runs (36 atoms, 48 k-points, spin-polarised): from 89 s (1 step) to 4.4 min (5 steps) on 16 vCPUs (AMD EPYC), summing to 29 min.", "r²SCAN single point with band energies, 3 runs (36 atoms, 48 k-points, spin-polarised): from 92 s (bands at 24 k-points) to 2.5 min (bands at 25 k-points) on 16 vCPUs (AMD EPYC), summing to 6.1 min.", "Together these used 9.2 vCPU-hours."]}}